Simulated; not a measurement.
{"formula": "In3SnO6", "space_group": "R-3", "property": "orbital make-up of the electronic states", "method": {"name": "r²SCAN, with Löwdin's projections of the states", "program": "our DFT code", "known_error": "In our tests on 61 crystals, our DFT code and VASP agreed within 0.05 eV on a centre and 1 point on a share nine times in ten, but another choice of orbitals often changes a share by 10 to 60% of itself, and typically moves a centre by 0.1 eV, or by 0.3 for an early metal's d and 0.7 for a metal's p."}, "notes": ["Our DFT code projects the states on free atoms' orbitals, made orthogonal by Löwdin's method, and our own script averages over energy, so counts and shares are approximate.", "A shell's centre is the mean energy of the middle 80% of its filled states, over all its element's atoms, and its marks are the means around their 10% and 90% points. Its count includes its share of the bonds, so a formally empty shell has one too.", "What a shell has below the lowest energy that is counted, as in the 2s bands of N, O and F, is left out, so its count can be short.", "Energies are from the Fermi level, and states are counted down to −12 eV, or −17 for In 5s and Sn 5s. A shell may have gaps between its marks, so its centre is a mean and needn't be a level. Weight in a distant band can pull a mark far out, and the centre too.", "Densities of states are of both spins, and are converged to about 5%, except beside narrow peaks and in dips. Those at the Fermi level are averaged over about 0.1 eV, so beside a steep edge they take in its tail.", "The rest of the states lies in shells that aren't named, such as most elements' outer s, or in no orbital, as between the atoms.", "These states are calculated without spin–orbit coupling, which would split In 5p and Sn 5p."], "values": {"filled_shells": {"In 5s": {"electrons_per_atom": 0.7, "centre_eV": -7.86, "lower_mark_eV": -9.5, "upper_mark_eV": -1.9}, "In 5p": {"electrons_per_atom": 0.7, "centre_eV": -6.77, "lower_mark_eV": -8.3, "upper_mark_eV": -4.3}, "Sn 5s": {"electrons_per_atom": 0.7, "centre_eV": -9.82, "lower_mark_eV": -10.5, "upper_mark_eV": -4.5}, "Sn 5p": {"electrons_per_atom": 0.9, "centre_eV": -7.41, "lower_mark_eV": -8.9, "upper_mark_eV": -5.5}, "O 2p": {"electrons_per_atom": 4.9, "centre_eV": -6.2, "lower_mark_eV": -8.8, "upper_mark_eV": -4.7}}, "states_at_the_fermi_level_per_eV_per_atom": 0.087, "mean_states_per_eV_per_atom_in_ranges_from_the_fermi_level": {"−1.5 to 0 eV": 0.053, "−0.3 to 0 eV": 0.078, "0 to 0.3 eV": 0.1, "0 to 1.5 eV": 0.21}, "shares_at_the_fermi_level_percent": {"O 2p": 31, "In 5s": 28, "In 5p": 15, "Sn 5s": 6, "Sn 5p": 3, "the rest": 17}, "states_at_the_fermi_level_per_eV_per_atom_of_its_element": {"In 5s": 0.082, "In 5p": 0.043, "Sn 5s": 0.051, "Sn 5p": 0.026, "O 2p": 0.045}}, "structure": {"cell": {"a": 9.21, "c": 11.027}, "sites": [["In", "18f", 0.0396, 0.2645, 0.2116], ["Sn", "3a", 0, 0, 0], ["Sn", "3b", 0, 0, 0.5], ["O", "18f", 0.0256, 0.1854, 0.8778], ["O", "18f", 0.0274, 0.2102, 0.404]], "relaxed_in": "r²SCAN", "starting_structure": "a calculated one from the Alexandria database"}, "ground_state": {"method": "r²SCAN", "program": "our DFT code", "energy_above_hull_meV_per_atom": 107, "magnetic_order": "none"}, "notes_on_the_results": {"notes": ["Within 1.5 eV of the Fermi level the density of states, per eV and atom and averaged over about 0.1 eV, is highest (0.47) at the upper end of that range. Within 1.5 eV of the Fermi level it is lowest (0.028) at the lower end of that range."]}, "run_times": {"this_property": ["Our DFT code, r²SCAN single point with density of states (20 atoms, 6×6×6 k-mesh, 10×10×10 k-mesh for the density of states): 33 s on 16 vCPUs (AMD EPYC)."]}}